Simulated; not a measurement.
{"property": "hyperfine couplings of a paramagnetic defect, as ESR and ENDOR would see them", "host": "rutile SnO₂", "formula": "SnO2", "defect": "Mg on a site of Sn", "symbol": "Mg_Sn", "charge": 0, "spin_S": "1", "method": "Every coupling is calculated by DFT, and not measured, in the plane-wave PAW program VASP 6.6.1 (a patched build), with the tensors as in Szász, Hornos, Marsman and Gali (Phys. Rev. B 88, 075202). Each is under its method's name: the screened hybrid HSE06; DD-PBE0, an unscreened hybrid with a share of 1/ε∞ = 0.243 of exact exchange (with ε∞ from r²SCAN in our DFT code); the meta-GGA r²SCAN; or the GGA PBEsol. With less exact exchange a trapped carrier tends to spread further. The cell has 120 sites, on r²SCAN's lattice from our DFT code, with the Γ point alone, a cutoff of 405 eV and the PAW files Mg_pv, O and Sn_d_GW. The starting structure and the spin came from an earlier search over sites, shapes and spins, in r²SCAN and HSE06 in our DFT code. HSE06 relaxed it at that spin, aiming at forces under 0.05 eV/Å. Each method was then made self-consistent at that one structure and spin, from HSE06's orbitals. The contact term includes VASP's perturbative term for the core's polarisation at O, which VASP finds with a GGA's potential in every method. It leaves out the frozen core's polarisation at Mg and Sn. No zero-field splitting is given, since this method can't give one for spins on heavier atoms or on separate anions. The calculation is scalar-relativistic, with no spin–orbit coupling, and so has no g shift and no orbital term. It has no vibrations either. Nuclear spins, moments and abundances are from EasySpin's table, after Stone (IAEA INDC(NDS)-0658 and 0650).", "lab_check": "For nuclei other than transition-metal guests' own, the method passed its check against 73 measured couplings of 45 centres: HSE06's median error in a coupling's size was 7%, with 65 within 30%. DD-PBE0's was 7%, r²SCAN's 10% and PBEsol's 19%. HSE06's median error in 16 measured quadrupole couplings' sizes was 8%, and 58 of 71 centres had the point group of their source's model. Signs weren't checked, and many of the measured values were read from abstracts or from others' tables. Another 8 measured centres have no finished calculation.", "known_error": "In tests in HSE06 on a few centres, the largest coupling of the atom with the most spin changed by up to 7% in a cell twice as large (5 centres, in SiC, AlN, Si₃N₄ and HfO₂), by up to 3% with a higher cutoff and finer grids (9 centres), and by under 1% when relaxed further (10). In the first two of those tests, weaker couplings changed by up to 11% and 6%. All of those were at the Γ point. For five more centres in smaller cells of InGaZnO₄, In₂O₃ and ZnO, three of them at a mean-value point, the higher cutoff and finer grids changed none by over 4%. In narrower gaps the spin reaches further, and the errors are larger: for Se⁺ in Si, in PBEsol, 512 sites on a mesh changed the nearest Si's coupling by about 20%, and a weaker one by over a factor of two. Each PAW file was tested on a few small radicals or free ions, against all-electron X2C in PySCF in the same functional, with the coupling's operator by our own code. Each isotope below has VASP's error in a for the worst test with s-like spin, and for the worst with pure p or d spin, whose a comes from polarisation alone, where there was such a test. Those errors are percentages of the all-electron HSE06 value, and a positive one lies on the side away from zero. With p or d spin, much of r²SCAN's and PBEsol's difference from HSE06 in a is this error in the core's treatment, so b and the atoms' spins compare the functionals more fairly. The field gradients weren't tested in that way. Quadrupole couplings of B, Zn, Ga, Ge and In may be somewhat off. Searching 61 defects again, with three times the random moves, found a lower state at 7 of their 183 stable charges (4%).", "definitions": "Couplings are for H = S·A·I, with the state's whole spin S, and include the sign of the isotope's magnetic moment. The isotropic part a is the contact term. The axial part b is half of the dipolar principal value of largest size, so an axial tensor has a + 2b along its axis and a − b across it. At g = 2, 28.0 MHz splits a line by 1 mT. Vzz is the electric field gradient's principal value of largest size, and η is |Vxx − Vyy|/|Vzz|. In the methods other than HSE06, b and Vzz are from the principal values whose axes lie nearest to HSE06's. An atom's spin is the net spin, in electrons, of all the space that is nearer to it than to any other atom, so a vacancy's is shared among its neighbours. The parts by angular momentum are those within its PAW sphere, which misses much of a diffuse orbital and can take in some of a neighbour's. Places are in Å from the defect's middle. They and the axes are in the Cartesian frame of the primitive cell below. A small v is a vacancy.", "notes": ["Another state, with S = 0, was relaxed too, and in HSE06 lies 0.12 eV above this one.", "In PBEsol a level is partly filled, or a filled one lies above an empty one, so there the state isn't a gapped ground state at this spin."], "structure_in_HSE06": {"in_words": "One Mg lies on a 6-fold site of Sn, with 6 O at 2.01 to 2.22 Å.", "atoms_as_element_x_y_z_spin": ["Mg 0.00 0.00 0.00 -0.01", "O 0.80 -0.80 -1.66 0.00", "O 0.80 -0.80 1.66 0.00", "O 1.26 1.64 0.00 0.04", "O -1.63 -1.28 0.00 0.04", "O -1.09 1.09 -1.59 0.91", "O -1.09 1.09 1.60 0.91"]}, "spin_on_all_atoms_by_element": {"HSE06": {"Mg": -0.01, "O": 2.04, "Sn": -0.03}, "DD-PBE0": {"Mg": -0.01, "O": 2.04, "Sn": -0.03}, "r²SCAN": {"Mg": -0.01, "O": 2.05, "Sn": -0.04}, "PBEsol": {"Mg": -0.01, "O": 2.05, "Sn": -0.05}}, "isotopes": {"²⁵Mg": {"I": "5/2", "γ/2π_MHz/T": -2.608, "Q_barn": 0.199, "natural_abundance_percent": 10.0, "tests_on_radicals": {"with s-like spin": {"all_electron_a_in_HSE06_MHz": -177, "VASP's_error_percent": {"HSE06": 0, "r²SCAN": -6, "PBEsol": 0}}, "VASP's_error_in_b_in_HSE06_percent": 1}}, "¹⁷O": {"I": "5/2", "γ/2π_MHz/T": -5.774, "Q_barn": -0.0256, "natural_abundance_percent": 0.038, "tests_on_radicals": {"with s-like spin": {"all_electron_a_in_HSE06_MHz": -275, "VASP's_error_percent": {"HSE06": 3, "r²SCAN": 15, "PBEsol": 6}}, "with pure p spin": {"all_electron_a_in_HSE06_MHz": -58.8, "VASP's_error_percent": {"HSE06": 5, "r²SCAN": 69, "PBEsol": 19}}, "VASP's_error_in_b_in_HSE06_percent": 2}}, "¹¹⁹Sn": {"I": "1/2", "γ/2π_MHz/T": -15.966, "natural_abundance_percent": 8.59, "tests_on_radicals": {"with s-like spin": {"all_electron_a_in_HSE06_MHz": -4108, "VASP's_error_percent": {"HSE06": -2, "r²SCAN": -3, "PBEsol": 4}}, "with pure p spin": {"all_electron_a_in_HSE06_MHz": -1134, "VASP's_error_percent": {"HSE06": -9, "r²SCAN": -22, "PBEsol": 8}}, "VASP's_error_in_b_in_HSE06_percent": 0}}}, "about_the_shells": "No symmetry was imposed on the runs. The approximate point group has those of the crystal's operations that keep the nearby atoms within 0.07 Å (0.2 Å in a flexible network, if its bonds match), and the main spins and their couplings within 15%, in HSE06 or on a mesh if one was run. Spins and tensors are averaged over it, since the supercell and its k-point often have less symmetry than the defect. Where they split like nuclei by more than that, the group found is too low. A shell is the nuclei of one element that lie about as far from the defect's middle and whose principal values match within about 5% of the largest, by symmetry or by chance. Its values are their mean, and its place, neighbours and axis are those of one of them. Only the defect's own atoms, those with the most spin and the most strongly coupled are given, and none that lies nearly as close to the defect's image in the next cell. The values are for one frozen structure, whose spin can be gathered on fewer atoms than ESR finds. A real centre that hops or tunnels between like distortions shows their average, and one on another of the host's sites may differ.", "approximate_point_group": "C2v", "shells": [{"nucleus": "²⁵Mg", "count": 1, "role": "the defect's own", "place_Å": "0.00 0.00 0.00", "from_the_nearest_atom_with_the_most_spin_Å": 2.22, "neighbours": "6 O at 2.01 to 2.22 Å", "spin_on_each_atom": {"HSE06": -0.008, "DD-PBE0": -0.008, "r²SCAN": -0.009, "PBEsol": -0.007}, "spin_in_its_sphere_in_HSE06": {"s": -0.001, "p": -0.002, "d": -0.001}, "isotropic_a_MHz": {"HSE06": 1.47, "DD-PBE0": 1.45, "r²SCAN": 1.45, "PBEsol": 1.4}, "axial_b_MHz": {"HSE06": 0.12, "DD-PBE0": 0.12, "r²SCAN": 0.08, "PBEsol": 0.06}, "principal_values_in_HSE06_MHz": [1.72, 1.41, 1.3], "axis_of_b_in_HSE06": "0.71 0.71 0.00", "quadrupole_coupling_eQVzz/h_MHz": {"HSE06": 7.45, "DD-PBE0": 7.4, "r²SCAN": 6.77, "PBEsol": 5.75}, "η_in_HSE06": 0.0}, {"nucleus": "¹⁷O", "count": 2, "role": "the one with the most spin in HSE06", "place_Å": "-1.09 1.09 -1.59", "neighbours": "2 Sn at 2.15 to 2.18 Å and 1 Mg at 2.22 Å", "spin_on_each_atom": {"HSE06": 0.912, "DD-PBE0": 0.91, "r²SCAN": 0.8, "PBEsol": 0.588}, "spin_in_its_sphere_in_HSE06": {"s": 0.013, "p": 0.719}, "isotropic_a_MHz": {"HSE06": -25.4, "DD-PBE0": -25.2, "r²SCAN": -47.4, "PBEsol": -10.4}, "core's_part_of_a_in_HSE06_MHz": 57.0, "axial_b_MHz": {"HSE06": -66.3, "DD-PBE0": -66.3, "r²SCAN": -59.1, "PBEsol": -42.0}, "principal_values_in_HSE06_MHz": [-158, 41.6, 40.2], "axis_of_b_in_HSE06": "0.71 0.71 0.00", "quadrupole_coupling_eQVzz/h_MHz": {"HSE06": -14.1, "DD-PBE0": -14.1, "r²SCAN": -11.8, "PBEsol": -6.57}, "η_in_HSE06": 0.38}, {"nucleus": "¹¹⁹Sn", "count": 2, "place_Å": "-2.61 2.61 -1.60", "from_the_nearest_atom_with_the_most_spin_Å": 2.15, "neighbours": "6 O at 2.01 to 2.15 Å", "spin_on_each_atom": {"HSE06": -0.006, "DD-PBE0": -0.006, "r²SCAN": -0.007, "PBEsol": -0.006}, "spin_in_its_sphere_in_HSE06": {"s": -0.004, "p": -0.007, "d": -0.002, "f": 0.001}, "isotropic_a_MHz": {"HSE06": 72.0, "DD-PBE0": 71.6, "r²SCAN": 78.4, "PBEsol": 88.9}, "axial_b_MHz": {"HSE06": 2.81, "DD-PBE0": 2.78, "r²SCAN": 2.71, "PBEsol": 2.02}, "principal_values_in_HSE06_MHz": [77.6, 70.1, 68.3], "axis_of_b_in_HSE06": "-0.71 0.71 0.04"}, {"nucleus": "¹¹⁹Sn", "count": 2, "place_Å": "-0.07 0.07 3.23", "from_the_nearest_atom_with_the_most_spin_Å": 2.18, "neighbours": "6 O at 1.99 to 2.18 Å", "spin_on_each_atom": {"HSE06": -0.006, "DD-PBE0": -0.006, "r²SCAN": -0.007, "PBEsol": -0.007}, "spin_in_its_sphere_in_HSE06": {"s": -0.003, "p": -0.006, "d": -0.003, "f": 0.001}, "isotropic_a_MHz": {"HSE06": 54.9, "DD-PBE0": 55.1, "r²SCAN": 61.7, "PBEsol": 87.0}, "axial_b_MHz": {"HSE06": 3.04, "DD-PBE0": 3.0, "r²SCAN": 2.96, "PBEsol": 2.32}, "principal_values_in_HSE06_MHz": [60.9, 53.3, 50.4], "axis_of_b_in_HSE06": "0.58 -0.58 0.58"}, {"nucleus": "¹¹⁹Sn", "count": 4, "place_Å": "2.20 2.52 -1.57", "from_the_nearest_atom_with_the_most_spin_Å": 3.58, "neighbours": "6 O at 2.03 to 2.08 Å", "spin_on_each_atom": {"HSE06": 0.0, "DD-PBE0": 0.0, "r²SCAN": -0.001, "PBEsol": -0.001}, "isotropic_a_MHz": {"HSE06": 10.8, "DD-PBE0": 10.6, "r²SCAN": 21.9, "PBEsol": 25.4}, "axial_b_MHz": {"HSE06": -0.64, "DD-PBE0": -0.65, "r²SCAN": -0.55, "PBEsol": -0.39}, "principal_values_in_HSE06_MHz": [11.6, 11.2, 9.52], "axis_of_b_in_HSE06": "0.69 0.49 -0.53"}, {"nucleus": "¹⁷O", "count": 2, "place_Å": "1.26 1.64 0.00", "from_the_nearest_atom_with_the_most_spin_Å": 2.89, "neighbours": "2 Sn at 2.03 Å and 1 Mg at 2.07 Å", "spin_on_each_atom": {"HSE06": 0.04, "DD-PBE0": 0.04, "r²SCAN": 0.073, "PBEsol": 0.091}, "spin_in_its_sphere_in_HSE06": {"s": 0.001, "p": 0.036}, "isotropic_a_MHz": {"HSE06": -3.88, "DD-PBE0": -3.77, "r²SCAN": -5.41, "PBEsol": -1.51}, "core's_part_of_a_in_HSE06_MHz": 2.94, "axial_b_MHz": {"HSE06": -2.61, "DD-PBE0": -2.64, "r²SCAN": -4.89, "PBEsol": -5.86}, "principal_values_in_HSE06_MHz": [-9.1, -2.41, -0.13], "axis_of_b_in_HSE06": "0.99 -0.11 0.00", "quadrupole_coupling_eQVzz/h_MHz": {"HSE06": 5.57, "DD-PBE0": 5.55, "r²SCAN": 4.83, "PBEsol": 4.37}, "η_in_HSE06": 0.64}, {"nucleus": "¹¹⁹Sn", "count": 2, "place_Å": "2.21 -2.22 1.61", "from_the_nearest_atom_with_the_most_spin_Å": 4.68, "neighbours": "6 O at 2.01 to 2.08 Å", "spin_on_each_atom": {"HSE06": 0.0, "DD-PBE0": 0.0, "r²SCAN": -0.001, "PBEsol": -0.001}, "isotropic_a_MHz": {"HSE06": 7.96, "DD-PBE0": 7.95, "r²SCAN": 13.4, "PBEsol": 20.5}, "axial_b_MHz": {"HSE06": 0.13, "DD-PBE0": 0.13, "r²SCAN": 0.19, "PBEsol": 0.22}, "principal_values_in_HSE06_MHz": [8.21, 7.89, 7.76], "axis_of_b_in_HSE06": "-0.68 0.68 0.25"}, {"nucleus": "¹¹⁹Sn", "count": 4, "place_Å": "2.20 2.56 -4.79", "from_the_nearest_atom_with_the_most_spin_Å": 4.82, "neighbours": "6 O at 2.05 to 2.08 Å", "spin_on_each_atom": {"HSE06": 0.0, "DD-PBE0": 0.0, "r²SCAN": 0.0, "PBEsol": -0.001}, "isotropic_a_MHz": {"HSE06": 6.73, "DD-PBE0": 6.69, "r²SCAN": 11.8, "PBEsol": 14.7}, "axial_b_MHz": {"HSE06": -0.38, "DD-PBE0": -0.38, "r²SCAN": -0.25, "PBEsol": -0.07}, "principal_values_in_HSE06_MHz": [7.15, 7.06, 5.98], "axis_of_b_in_HSE06": "-0.56 -0.46 0.69"}], "agreement_between_methods": {"about": "Each is against HSE06. The overlap is 1 − Σ|s − s′|/Σ(|s| + |s′|) over all atoms, and is 1 where their spins are the same. The counts and the mean are over the shells above that have a principal value of 5 MHz or more in HSE06, and the mean is of the changes' sizes, in the principal value whose axis lies nearest to that of HSE06's largest. DD-PBE0 has nearly HSE06's share of exact exchange in this host, so their agreement is little test.", "DD-PBE0": {"overlap_of_the_atoms'_spins": 1.0, "shells_with_the_same_sign_of_a": "7 of 7", "same_strongest_shell": true, "mean_change_in_the_largest_principal_value_percent": 0}, "r²SCAN": {"overlap_of_the_atoms'_spins": 0.89, "shells_with_the_same_sign_of_a": "7 of 7", "same_strongest_shell": true, "mean_change_in_the_largest_principal_value_percent": 46}, "PBEsol": {"overlap_of_the_atoms'_spins": 0.68, "shells_with_the_same_sign_of_a": "7 of 7", "same_strongest_shell": true, "mean_change_in_the_largest_principal_value_percent": 77}}, "host_crystal": {"space_group": "P4_2/mnm", "primitive_cell_Å": ["0.0000 0.0000 3.2007", "4.7596 0.0000 0.0000", "0.0000 4.7596 0.0000"], "supercell_matrix": [[-2, 2, -1], [2, -1, -2], [-2, -2, 1]], "nearest_image_Å": 12.4}, "run_times": ["a rough start in PBEsol or PBEsol+U, an HSE06 relaxation, and the couplings in HSE06 and then in the three other methods, in VASP (120 atoms): 6,595 s on 16 vCPUs (Intel Xeon).", "a rough start in PBEsol or PBEsol+U and an HSE06 relaxation of the other state, in VASP (120 atoms): 2,694 s on 16 vCPUs (AMD EPYC)."]}